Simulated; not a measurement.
{"title": "F₂ breaking the last Si–Ge back bond of (*Ge)SiF₃, on Si(100)-(2×1), with one F on each dimer atom (after 2 F₂)", "sort": "cleavage of the last back bond", "process": "chemical etching, by neutral molecules or atoms in a vacuum, with no ions, light or solvent", "equation": "(*Ge)SiF₃ + F₂(g) → *GeF + SiF₄(g)", "notation": "A star marks an atom that is bound to the rest of the solid, a dot a dangling bond, and (g) one molecule or atom in the gas.", "surface": "Si(100)-(2×1), with one F on each dimer atom. Ge took the place of two of the Si atoms that bind the reacting atom to the solid. The surface had already been through (*Ge)₂(*SiF)SiF + F₂(g) → (*Ge)₂SiF₂ + *SiF₂. Then came (*Ge)₂SiF₂ + F₂(g) → (*Ge)SiF₃ + *GeF. Each earlier step gave the lowest such product that a search found, whatever its barrier.", "molecules": ["F₂, fluorine"], "series": [{"series": "A molecule breaks one of a surface atom's bonds (the proton's relay: none; the surface: Si(100)-(2×1), with one F on each dimer atom; the site: 1; the bond: to *Ge (a back bond); the atom's end groups: F₃; the atom's bonds to the solid: 1; the earlier steps: 2 × F₂; the atom's replaced neighbours: 2 Ge)", "what_changes": "the etchant", "here": "F₂"}, {"series": "A molecule breaks one of a surface atom's bonds (the etchant: F₂; the proton's relay: none; the surface: Si(100)-(2×1), with one F on each dimer atom; the site: 1; the atom's end groups: F₃; the atom's bonds to the solid: 1; the earlier steps: 2 × F₂; the kind of bond: one to the solid)", "what_changes": "the atom's replaced neighbours", "here": "2 Ge, bond to *Ge (a back bond)"}, {"series": "A molecule breaks one of a surface atom's bonds (the etchant: F₂; the proton's relay: none; the surface: Si(100)-(2×1), with one F on each dimer atom; the site: 1; the atom's end groups at first: F; the atom's replaced neighbours: 2 Ge; the kind of bond: one to the solid; the earlier steps' gas: F₂)", "what_changes": "the number of earlier steps on that atom, and where an atom has unlike bonds the one that breaks", "here": "2, (*Ge)SiF₃, bond to *Ge (a back bond)"}, {"series": "A molecule breaks one of a surface atom's bonds (the etchant: X₂; the proton's relay: none; the surface: Si(100)-(2×1), with one X on each dimer atom; the site: 1; the bond: to *Ge (a back bond); the atom's end groups: X₃; the atom's bonds to the solid: 1; the earlier steps: 2 × X₂; the atom's replaced neighbours: 2 Ge)", "what_changes": "the halogen X", "here": "F"}], "method": {"slab": "The slab was cut from the bulk crystal, with 7 atomic layers and an H-capped back. The lowest 2 layers and their H are held. For this record DFT relaxed all but the 32 held atoms of the slab's 84 (Ge₂Si₅₄H₁₆F₁₂), in a periodic cell of 10.87 by 10.87 Å at 90° (1.18 nm²) that is 22.5 Å high.", "dft": "Plane-wave PAW DFT, with a cutoff of 570 eV (around which the plane waves fade out), a 2×2 mesh of k-points shifted from Γ by 0.5 and 0.5 of a step, Gaussian smearing of 0.01 eV and a dipole correction. Each gas is one molecule in a box, at the same cutoff. Structures were converged on r²SCAN+rVV10's own forces, to 0.03 eV/Å unless a doubt says otherwise, by our optimiser, in which a learned potential only chooses the next point. Each energy is then a single point with a search for lower electronic states, magnetic ones included. The values in HSE06-D3(BJ), rev-vdW-DF2, RPBE and ωB97M-V are such single points on r²SCAN+rVV10's structures, and not those methods' own minima or saddles. RPBE has no dispersion term, so can put a state that dispersion binds, as it does a large adsorbed molecule, far too high.", "search": "Paths were searched with the potential PET-MAD (PET-MAD-S 1.6, learned from r²SCAN without spin), with D3(BJ) added. From 1 choice of reacting atoms it relaxed 80 poses with the bonds half made, tried to climb from 16 of them to saddles, and drove the bonds from 26 other starts, and found 0 paths. A path, or another reaction altogether, may exist. Beside those counts, a second search from 40 new starts, with another learned potential, offered DFT no further path. Paths that begin after some other reaction were refused. That was so for 3 of the first search's tries, so another reaction may come first. The lowest product was also sought by a second search, from new starts. A further try sought open lines along which to lead the etchant to the bond, but none looked promising in PET-MAD, so DFT followed none.", "zero_point_terms": "They are harmonic, from the vibrations of 13 atoms at and around the reacting bonds, with all the others held.", "warnings": "The optimiser's points go through the program's interface for dynamics, which can warn of a trajectory's energy whenever the search jumps to an unrelated structure. A real change of electronic state at a given structure shows against its single point, and is then listed as a doubt."}, "known_errors": ["Where 17 saddles from the same search were set against experiments, mostly for small molecules on silicon and metals, r²SCAN+rVV10's energy from the gas was off by 0.38 eV on average (70% of their mean size), and too low in 16. Against seven measured activation energies of eliminations from silanes, halodisilanes and germanes in the gas, r²SCAN+rVV10 with zero-point terms was off by 0.18 eV on average (8%), and missed our mark on the changes between like reactions (0.28 eV off, or about 100% of their mean size). On those molecules ωB97M-V (7%) and CCSD(T) (5%) met our marks. The highest step of one atom's removal didn't predict the measured activation energies of eight whole etches of Si and SiO₂, and missed our mark. Three of those, all by halogens or their atoms, had a stage for which no path to a stable product was found, and the other five were off by 0.8 eV on average (about 80%).", "In a random 44 steps with a whole barrier, a harder search from another seed moved that by a mean 0.04 eV (3%), and lowered no highest saddle by over 0.05 eV, but in two it found only a barrier 0.3 or 0.5 eV (5 or 48%) higher. Of eight with a partial or stray path, it lowered one by 1.05 eV (75% of those barriers' mean). Of 11 with no barrier, it gave a saddle in one. ", "Energies are electronic ones, extrapolated to no smearing, with no zero-point, thermal or entropy terms and no spin–orbit coupling. They hold for this slab and coverage, and the slab's size wasn't varied for this case.", "A surface that earlier steps prepared may not be in its lowest form. ", "The earlier steps leave the group in a pit, where its neighbours' new atoms can press on it, and its leaving relieves that strain. "], "doubts": ["In this step both of the molecule's halves form new bonds. A step in which one atom is taken and the rest escapes as a radical wasn't searched, and may be easier."], "reacting_bonds": {"mechanism_searched": "The reacting Si atom gains F, and the Ge atom from which it parts gains F.", "where_the_product's_search_began": "directly", "bonds_to_form": ["Si49–F85", "Ge41–F86"], "bonds_to_break": ["F85–F86", "Si49–Ge41"]}, "outcome": "No path for this step was found, so the barrier is unknown. The search ended thus: “The search with the potential found no path.” The product is the lowest that a separate search with the potential found, relaxed by DFT.", "values": [{"quantity": "barrier", "definition": "No path was found.", "eV": null}, {"quantity": "reaction energy", "definition": "The energy of the products apart less that of the reactants apart. It's negative where the step releases energy.", "eV": {"r²SCAN+rVV10": -6.81, "HSE06-D3(BJ)": -6.66, "rev-vdW-DF2": -6.59, "RPBE": -7.04, "ωB97M-V": -6.78}, "agreement": "The slab's 4 methods with dispersion agree on the sign, and span 0.22 eV, or 3% of r²SCAN+rVV10's value. RPBE, without dispersion, has the same sign as r²SCAN+rVV10.", "zero_point_term_to_add_eV": {"r²SCAN+rVV10": 0.05}}], "states": {"about": "All of these are r²SCAN+rVV10's, unless a key names another method. An atom's number is its place in the cell, and a bonded neighbour is any atom within about 1.3 times the sum of the covalent radii, which at a saddle can be a mere contact. Bader's charges are left out where their basins were doubtful, and on a slab with covalent bonds between like atoms, where their signs can mislead. Löwdin's are on another scale, and are too positive by the electrons that their orbitals miss, as their mean shows. A slab's gap and edges are those of the whole thin slab at its k-points, surface states and underside included, so they aren't the material's own. Those points omit Γ, so they can overstate even the slab's gap, and serve only to compare states. Where a molecule has no bound empty level, its LUMO is a state of its box. The dipole is the whole cell's, and is positive where its positive end is on top.", "in_order": [{"state": "the surface before the step", "is": "a minimum", "lengths_Å": {"Si49–Ge41": 2.37}, "bonded_neighbours_Å": {"Ge41": "Si49 2.37, Si50 2.39, Si34 2.39, Si37 2.40", "Si49": "F83 1.57, F73 1.60, F81 1.60, F84 2.26, Ge41 2.37"}, "loewdin_charges_e": {"Ge41": -0.21, "Si49": 1.72, "mean of all atoms": 0.04}, "gap_eV": {"r²SCAN+rVV10": 1.63, "HSE06-D3(BJ)": 2.08}, "band_edges_from_the_vacuum_eV": {"r²SCAN+rVV10": {"highest_filled": -6.9, "lowest_empty": -5.27}, "HSE06-D3(BJ)": {"highest_filled": -7.29, "lowest_empty": -5.21}}, "dipole_e_Å": -1.1}, {"state": "the arriving gas", "is": "a molecule of F₂", "lengths_Å": {"F85–F86": 1.4}, "bonded_neighbours_Å": {"F85": "F86 1.40", "F86": "F85 1.40"}, "loewdin_charges_e": {"F85": 0.02, "F86": 0.02, "mean of all atoms": 0.02}, "homo_lumo_gap_eV": {"r²SCAN+rVV10": 4.73, "HSE06-D3(BJ)": 7.19}}, {"state": "the surface after the step", "is": "a minimum", "lengths_Å": {"Ge41–F86": 1.78}, "bonded_neighbours_Å": {"Ge41": "F86 1.78, Si37 2.37, Si50 2.38, Si34 2.42", "F86": "Ge41 1.78"}, "loewdin_charges_e": {"Ge41": 0.45, "F86": -0.48, "mean of all atoms": 0.04}, "gap_eV": {"r²SCAN+rVV10": 1.56, "HSE06-D3(BJ)": 2.02}, "band_edges_from_the_vacuum_eV": {"r²SCAN+rVV10": {"highest_filled": -6.85, "lowest_empty": -5.29}, "HSE06-D3(BJ)": {"highest_filled": -7.23, "lowest_empty": -5.21}}, "dipole_e_Å": -1.06}, {"state": "the leaving gas", "is": "a molecule of SiF₄", "lengths_Å": {"Si49–F85": 1.56}, "bonded_neighbours_Å": {"Si49": "F83 1.56, F85 1.56, F81 1.56, F73 1.56", "F85": "Si49 1.56"}, "loewdin_charges_e": {"Si49": 2.19, "F85": -0.47, "mean of all atoms": 0.06}, "homo_lumo_gap_eV": {"r²SCAN+rVV10": 10.51, "HSE06-D3(BJ)": 11.53}}]}, "structures": {"about": "Positions in Å of the reacting groups and the atoms that hold them, with the vacuum along +z. The minima and saddles are r²SCAN+rVV10's. The slab is periodic in its plane, so two bonded atoms may be printed a cell apart.", "the surface before the step": "Si34 2.74 8.23 12.43; Si37 5.35 5.39 12.36; Ge41 4.14 6.87 13.80; Si49 2.76 6.49 15.68; Si50 6.04 7.74 14.96; F73 1.20 6.22 15.46; F81 2.72 8.00 16.18; F83 3.29 5.66 16.90; F84 2.71 4.45 14.69", "the surface after the step": "Si34 2.67 8.12 12.46; Si37 5.54 5.43 12.18; Ge41 4.26 6.76 13.66; Si50 6.01 7.65 15.02; F84 1.33 5.18 15.12; F86 3.68 5.29 14.49"}, "run_times": ["r²SCAN+rVV10 relaxation, with the learned potential PET-MAD choosing the steps, 14 runs (80 to 86 atoms): 56 to 256 s each on 16 vCPUs (AMD EPYC, Intel Xeon).", "r²SCAN+rVV10 single point, with a search for lower electronic states, 17 runs (80 to 86 atoms): 54 to 194 s each on 16 vCPUs (AMD EPYC, Intel Xeon).", "search for the lowest product with the learned potential PET-MAD and D3(BJ), 3 runs (82 to 86 atoms): 164 to 450 s each on 16 vCPUs (AMD EPYC).", "r²SCAN+rVV10 relaxation of a molecule in the DFT code, with the learned potential PET-MAD choosing the steps, 3 runs (2 to 5 atoms): 16 to 25 s each on 8 vCPUs (AMD EPYC).", "r²SCAN+rVV10 single point of a molecule in the DFT code, with a search for lower electronic states, 3 runs (2 to 5 atoms): 18 to 20 s each on 8 vCPUs (AMD EPYC).", "relaxations with the learned potential PET-MAD and D3(BJ) (84 atoms): 238 s on 8 vCPUs (AMD EPYC).", "search for the step's paths with the learned potential PET-MAD and D3(BJ), 2 runs (86 atoms): 2,132 to 4,944 s each on 16 vCPUs (AMD EPYC).", "starts for a second search with the learned potential PET-MAD and D3(BJ), 2 runs (86 atoms): 254 to 331 s each on 8 vCPUs (AMD EPYC).", "searches for saddles and their ends with a learned potential, and not DFT, 2 runs (86 atoms): 123 to 180 s each on one shared H100.", "first guesses at the step's saddles with the learned potential PET-MAD and D3(BJ) (86 atoms): 196 s on 16 vCPUs (Intel Xeon).", "relaxations with a learned potential, and not DFT (81 atoms): 24 s on one shared H100.", "checks of the proposed structures with the learned potential PET-MAD and D3(BJ) (86 atoms): 23 s on 8 vCPUs (Intel Xeon).", "rev-vdW-DF2 single point of a molecule in the DFT code, with a search for lower electronic states, 2 runs (2 to 5 atoms): 8 to 17 s each on 8 vCPUs (AMD EPYC).", "RPBE single point of a molecule in the DFT code, with a search for lower electronic states, 2 runs (2 to 5 atoms): 5 to 10 s each on 8 vCPUs (AMD EPYC).", "HSE06-D3(BJ) single point of a molecule in the DFT code, with a search for lower electronic states, 2 runs (2 to 5 atoms): 14 to 16 s each on 8 vCPUs (AMD EPYC).", "ωB97M-V single point of a molecule in the DFT code, with a search for lower electronic states, 2 runs (2 to 5 atoms): 33 to 40 s each on 8 vCPUs (AMD EPYC).", "rev-vdW-DF2 single point, with a search for lower electronic states, 3 runs (81 to 84 atoms): 35 to 113 s each on 16 vCPUs (AMD EPYC, Intel Xeon).", "RPBE single point, with a search for lower electronic states, 3 runs (81 to 84 atoms): 42 to 59 s each on 16 vCPUs (AMD EPYC, Intel Xeon).", "HSE06-D3(BJ) single point, with a search for lower electronic states, 3 runs (81 to 84 atoms): 14 to 15 s each on one H200.", "ωB97M-V single point, with a search for lower electronic states, 2 runs (81 to 84 atoms): 32 to 37 s each on one H200.", "r²SCAN+rVV10 force constants by finite differences in the DFT code, 6 runs (81 to 86 atoms): 535 to 1,067 s each on 16 vCPUs (AMD EPYC 9755, Intel Xeon 6975P-C).", "r²SCAN+rVV10 force constants by finite differences in the DFT code, 2 runs (2 to 5 atoms): 20 to 86 s each on 8 vCPUs (AMD EPYC).", "r²SCAN+rVV10 search for saddles and their ends in the DFT code, with the learned potential PET-MAD choosing the steps (86 atoms): 2,319 s on 16 vCPUs (Intel Xeon).", "rev-vdW-DF2 single points on 3 structures in the DFT code, with a search for lower electronic states (86 atoms): 227 s on 16 vCPUs (AMD EPYC).", "RPBE single points on 3 structures in the DFT code, with a search for lower electronic states (86 atoms): 173 s on 16 vCPUs (AMD EPYC).", "HSE06-D3(BJ) single points on 3 structures in the DFT code, with a search for lower electronic states (86 atoms): 42 s on one H200.", "search for open lines to the bond with the learned potential PET-MAD and D3(BJ) (86 atoms): 719 s on 16 vCPUs (AMD EPYC)."]}